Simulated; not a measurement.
{"formula": "K2LiAgSe2", "space_group": "Ibam", "property": "effective masses", "method": {"name": "r²SCAN+rVV10 without spin–orbit coupling or phonons, as the bare bands' conductivity masses, averaged over each edge's carriers at 300 K", "program": "The DFT code and BoltzTraP2 26.3.1", "known_error": "In our tests against HSE06 with spin–orbit coupling, r²SCAN's mean masses were 8% off for the electrons of 12 semiconductors and 13% off for the holes of nine, which were mostly too light."}, "notes": ["A carrier's mass is the harmonic mean over directions.", "The distance to the next band is the least at one k-point, among the states within 0.1 eV of the edge.", "Values are capped at 50 mₑ. A heavier mass is only rough, and the interpolation's noise can make it far too light.", "The remaining notes are on the crystal's structure and ground state.", "r²SCAN+rVV10 puts Cu's and Ag's filled d levels too high, so such a compound's gap is typically 0.6 to 1.1 eV too narrow, and can close."], "values": {"electron_mass_mₑ": 0.26, "electron_masses_by_direction_mₑ": {"along c": 0.25, "along b": 0.26, "along a": 0.26}, "electron_density_of_states_mass_mₑ": 0.25, "effective_density_of_conduction_states_at_300_K_per_cm3": 3.2e+18, "conduction_bottom_at": "Γ", "distance_to_the_next_conduction_band_eV": 1.34, "hole_mass_mₑ": 1.1, "hole_masses_by_direction_mₑ": {"along c": 0.62, "along a": 0.84, "along b": "over 50"}, "hole_density_of_states_mass_mₑ": 2.4, "effective_density_of_valence_states_at_300_K_per_cm3": 9.2e+19, "valence_top_at": "Γ", "distance_to_the_next_valence_band_eV": 0.11}, "structure": {"cell": {"a": 6.337, "b": 14.866, "c": 6.301}, "sites": [["K", "8j", 0.2381, 0.3292, 0], ["Li", "4a", 0, 0, 0.25], ["Ag", "4b", 0.5, 0, 0.25], ["Se", "8j", 0.2337, 0.1032, 0]], "relaxed_in": "r²SCAN+rVV10", "starting_structure": "a calculated one from the Alexandria database"}, "ground_state": {"method": "r²SCAN+rVV10", "program": "dft", "energy_above_hull_meV_per_atom": 5, "magnetic_order": "none"}, "notes_on_the_results": {"notes": ["Holes, whose edge lies at Γ: 0.62 mₑ along c, 0.84 along a and 270 along b, with a harmonic mean of 1.07. Their density-of-states mass, with all bands and valleys, is 2.38 mₑ. At the edge's own wavevector, the next band lies 0.16 eV lower. Among the states within 0.1 eV of the edge, that vertical distance falls to about 0.11 eV."]}, "run_times": {"this_property": ["r²SCAN+rVV10 single point with band energies, 6 runs (12 atoms, 32 k-points): from 6 s (bands at 40 k-points) to 36 s (bands at 320 k-points) on 16 vCPUs, summing to 88 s.", "BoltzTraP2, band interpolation and Boltzmann transport (12 atoms, 4 bands, 555 irreducible k-points): 13 s on 4 vCPUs (Intel Xeon).", "Together these used 24 vCPU-minutes."]}}